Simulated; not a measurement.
{"formula": "GdMn3V4O12", "space_group": "R-3", "property": "electronic permittivity and Born charges", "method": {"name": "HSE06 perturbation theory, with the ions held, on the structure from r²SCAN+U (U = 1.7 eV on Mn and 1 eV on V), in its magnetic order", "program": "dft", "known_error": "In our tests of HSE06 on 15 magnetic insulators, beside four in which it gave no value or didn't finish, the electronic permittivity was typically 6% from the measured one, and no crystal's mean error was much over 10%, except in two compounds of Eu, whose values were 20 and 51% too high."}, "notes": ["The indices and the reflectance, at normal incidence, hold well below the gap and above the vibrations, and the polarisability is by Clausius and Mossotti's relation. A single permittivity is a mean over directions, and the single index and the reflectance follow from the mean electronic permittivity. The principal indices are listed lowest first, and the birefringence is their spread.", "Tensors have x along a and y in the plane of a and b, and a Born tensor is that of the atom at its site's listed position, with a row for each direction of the field. An element's sites are numbered in the structure's order.", "The remaining notes are on the crystal's structure and ground state.", "The crystal's structure is within 0.1 Å of space group Im-3.", "In our tests on oxides, the gap in r²SCAN with a U missed measured ones by 0.5 eV on average, and was about as often too wide as too narrow.", "r²SCAN+U can choose the wrong magnetic order, or give one to a crystal that really has none.", "With a U, an order of the d orbitals can distort a crystal far more than it really does."], "caution": "Some of these results are doubtful; see the notes after them.", "structure": {"cell": {"a": 10.535, "c": 6.441}, "sites": [["Gd", "3a", 0, 0, 0], ["Mn", "9e", 0.5, 0, 0], ["V", "3b", 0, 0, 0.5], ["V", "9d", 0.5, 0, 0.5], ["O", "18f", 0.0158, 0.1588, 0.6824], ["O", "18f", 0.0442, 0.2627, 0.0828]], "relaxed_in": "r²SCAN+U (U = 1.7 eV on Mn and 1 eV on V)", "starting_structure": "a calculated one from the Open Quantum Materials Database"}, "values": {"electronic_permittivity": 7.25, "refractive_index": 2.69, "principal_refractive_indices": [2.671, 2.671, 2.733], "birefringence": 0.061, "reflectance_below_the_gap": 0.21, "electronic_polarisability_Å3_per_formula_unit": 33.3, "electronic_permittivity_tensor": [[7.14, 0, 0], [0, 7.14, 0], [0, 0, 7.47]], "born_charges_e": [{"site": "Gd", "mean": 4.24, "tensor": [[4.24, 0.03, 0], [-0.03, 4.24, 0], [0, 0, 4.23]]}, {"site": "Mn", "mean": 3.42, "tensor": [[2.81, -0.37, 0.41], [-0.34, 3.97, 0.74], [0.48, 0.88, 3.47]]}, {"site": "V1", "mean": 3.0, "tensor": [[2.68, -0.02, 0], [0.02, 2.68, 0], [0, 0, 3.66]]}, {"site": "V2", "mean": 3.01, "tensor": [[2.63, 0.08, -0.3], [0.07, 3.47, -0.37], [-0.25, -0.3, 2.93]]}, {"site": "O1", "mean": -2.21, "tensor": [[-2.2, 0.23, -0.22], [0.14, -2.39, -0.54], [-0.23, -0.54, -2.03]]}, {"site": "O2", "mean": -2.21, "tensor": [[-2.16, -0.57, 0.42], [-0.49, -1.99, -0.02], [0.39, -0.11, -2.49]]}]}, "ground_state": {"method": "r²SCAN+U", "program": "dft", "energy_above_hull_meV_per_atom": 40, "magnetic_order": "ferromagnetic"}, "notes_on_the_results": {"notes": ["Where the gap without exact exchange is narrow or closed, as it is here, HSE06's electronic permittivity can be far off.", "The structure's stability wasn't tested in HSE06. In r²SCAN+U a vibration at Γ is imaginary, at 358i cm⁻¹.", "The remaining notes are on the crystal's structure and ground state.", "The crystal's relaxation began in space group Im-3 with 20 atoms in the primitive cell, and didn't keep that symmetry."]}, "run_times": {"this_property": ["HSE06 single point (20 atoms, 32 k-points, spin-polarised): 3.9 min on 16 vCPUs (AMD EPYC).", "HSE06 DFPT permittivity and Born charges with their ground state (20 atoms, 32 k-points, further k-points of its own for the field's response, spin-polarised): 9.1 min on 32 vCPUs (Intel Xeon).", "Together these used 5.9 vCPU-hours."]}}